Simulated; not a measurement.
{"material": "Al(001) on NaF(110) (rock salt structure)", "family": "metal films on oxides and halides", "design": {"metal": "Al(001)", "substrate": "NaF(110)"}, "interface": "Al(001) on NaF(110) (rock salt structure)", "metal_structure": "fcc", "model": "A clean film on a clean face, at 0 K. It is strained to a common cell with at least six of its atoms to a layer, and never to a smaller one or a multiple of that, even where the two lattices match, so it usually meets the face at many different sites. The work of adhesion is the work to part them, or twice the metal's surface energy if that is less. The contact angle follows from it by the Young–Dupré equation.", "method": "r²SCAN+rVV10 with PAW at 450 eV, in the DFT code. The learned potential PET-MAD searched for the face's reconstruction and the film's placing, and DFT relaxed the lowest that it found, with the ceramic's lower half held and the film's outer layers rigid. There is no dipole correction. Each material's crystal and surface energy, and an insulator's band edges, were calculated once beforehand, and aren't among this design's timed runs.", "check_against_measurements": {"summary": "The work of adhesion was compared with published wetting, mostly read at second hand (Harding 1970, Ogino 1973, Li 1992, Gladkikh 2015, and others). Nearly all is of liquid drops, whose works were divided by 0.78, the median ratio of the liquids' measured tensions to the calculated surface energies. On 46 pairs, changes were 0.73 J/m² off, against 0.84 for predicting none, but changes of substrate alone were no better than predicting none, and Fe, Co and Ni on silica came out about 1 J/m² too low. So the least change is supported only for a change of metal. A single contact angle, fitted to all pairs, does better, at 0.60. Pairs that reacted in the laboratory were left out, though some are allowed here, such as Ti on MgO. The angle was not scored, and the height and the barrier are unchecked. Three pairs that were found later, on Y₂O₃ and BaTiO₃, were missed by 0.4 to 0.6 J/m², and leave those figures nearly as they are. Only 16 of the listed crystals were compared, so the rest are unchecked, as are films of Sb, Bi and compounds.", "properties": {"work of adhesion": {"bar": "missed, with an error in a change of 0.73 J/m² where at most 0.45 was allowed, and 73% of signs right where 80% were needed", "least_change_taken_as_resolved": "0.8 J/m²"}}, "failed": {"a work of adhesion's change between two substrates": "an error in a change of 0.68 J/m², against a bar of 0.45 and 0.60 for predicting no change"}}, "caution": "Some of these results are doubtful; see the notes after them.", "work_of_adhesion_J_per_m2": 0.53, "work_to_part_J_per_m2": 0.53, "work_to_part_before_sides_relax_J_per_m2": 0.99, "work_to_part_by_PET_MAD_J_per_m2": 0.56, "contact_angle_degrees": 124, "metal_surface_energy_J_per_m2": 1.2, "ceramic_surface_energy_mean_of_both_faces_J_per_m2": 0.83, "first_layer_above_highest_ceramic_atom_angstrom": 2.23, "first_layer_to_nearest_ceramic_atom": {"Al–F": {"least_angstrom": 1.92, "mean_angstrom": 2.86}, "Al–Na": {"least_angstrom": 2.99, "mean_angstrom": 3.08}}, "area_angstrom2": 88.6, "film_principal_strains": [0.0363, -0.0229], "angle_as_laid_between_film_shortest_in_plane_bond_and_face_shortest_repeat_degrees": 25.2, "k_mesh": [4, 2, 1], "electron_barrier_with_HSE06_edges_eV": 1.89, "ceramic_HSE06_gap_on_its_mesh_eV": 8.73, "barrier_range_over_the_middle_atoms_eV": 0.28, "barrier_definition": "The bulk's HSE06 conduction edge, lined up on the electrostatic potential at the slab's middle atoms, less the slab's r²SCAN+rVV10 Fermi level. The range is the span of those atoms' line-ups. That span is between single sites of a thin, relaxed slab, and isn't the mean's error. In 101 test designs the innermost atoms alone moved the mean by at most about 0.25 eV.", "bulk_HSE06_and_r2SCAN_edges_seconds_on_16_CPUs": 4, "structure_relaxed_by_PET_MAD": {"cell_angstrom": [[-6.464, 0.0, 0.0], [-3.232, -13.712, 0.0], [0.0, 0.0, 27.87]], "elements": ["F", "F", "F", "F", "F", "F", "Na", "Na", "Na", "Na", "Na", "Na", "F", "F", "F", "F", "F", "F", "Na", "Na", "Na", "Na", "Na", "Na", "F", "F", "F", "F", "F", "F", "Na", "Na", "Na", "Na", "Na", "Na", "F", "F", "F", "F", "F", "F", "Na", "Na", "Na", "Na", "Na", "Na", "F", "F", "F", "F", "F", "F", "Na", "Na", "Na", "Na", "Na", "Na", "F", "F", "F", "F", "F", "F", "Na", "Na", "Na", "Na", "Na", "Na", "Al", "Al", "Al", "Al", "Al", "Al", "Al", "Al", "Al", "Al", "Al", "Al", "Al", "Al", "Al", "Al", "Al", "Al", "Al", "Al", "Al", "Al", "Al", "Al", "Al", "Al", "Al", "Al", "Al", "Al", "Al", "Al", "Al", "Al", "Al", "Al", "Al", "Al", "Al", "Al", "Al", "Al", "Al", "Al"], "positions_angstrom": [[-6.464, -6.859, 5.5], [-6.464, -2.288, 5.5], [-3.232, -6.859, 5.5], [-3.232, -2.288, 5.5], [-6.464, -11.43, 5.5], [-3.232, -11.43, 5.5], [-6.463, -9.144, 5.534], [-6.463, -4.574, 5.534], [-3.231, -9.144, 5.534], [-3.231, -4.574, 5.534], [-3.231, -0.003, 5.534], [-6.463, -0.003, 5.534], [-4.847, -9.143, 7.065], [-4.847, -4.573, 7.065], [-8.079, -9.143, 7.065], [-1.615, -4.573, 7.065], [-1.615, -0.002, 7.065], [-4.847, -0.002, 7.065], [-4.848, -6.858, 7.053], [-4.848, -2.288, 7.053], [-8.08, -6.858, 7.053], [-1.616, -2.288, 7.053], [-4.848, -11.429, 7.053], [-8.08, -11.429, 7.053], [-6.464, -6.856, 8.72], [-6.464, -2.285, 8.72], [-3.232, -6.856, 8.72], [-3.232, -2.285, 8.72], [-6.464, -11.427, 8.72], [-3.232, -11.427, 8.72], [-6.464, -9.141, 8.72], [-6.464, -4.571, 8.72], [-3.232, -9.141, 8.72], [-3.232, -4.571, 8.72], [-3.232, 0.0, 8.72], [0.0, 0.0, 8.72], [-4.849, -9.141, 10.323], [-4.868, -4.555, 10.431], [-8.082, -9.136, 10.386], [-1.628, -4.551, 10.429], [-1.605, -0.013, 10.437], [-4.837, -0.017, 10.425], [-4.864, -6.859, 10.3], [-4.851, -2.282, 10.299], [-1.63, -6.842, 10.288], [-1.617, -2.286, 10.3], [-4.838, -11.422, 10.291], [-8.07, -11.433, 10.283], [-6.547, -6.821, 12.013], [-6.46, -2.286, 12.061], [-3.27, -6.821, 11.999], [-3.239, -2.277, 12.057], [-6.451, -11.46, 11.986], [-3.166, -11.449, 11.991], [-6.461, -9.135, 11.909], [-6.487, -4.579, 12.014], [-3.232, -9.132, 11.915], [-3.26, -4.57, 11.993], [-6.451, -13.706, 12.004], [-3.211, -13.702, 12.0], [-4.848, -9.142, 13.337], [-4.84, -4.666, 13.817], [-8.023, -9.117, 13.72], [-1.695, -4.519, 13.746], [-4.779, -13.648, 13.792], [-8.06, -13.704, 13.785], [-4.934, -7.025, 13.532], [-4.852, -2.345, 13.585], [-1.723, -6.844, 13.536], [-1.616, -2.223, 13.573], [-4.8, -11.262, 13.482], [-8.02, -11.414, 13.519], [-7.903, -9.18, 15.597], [-3.916, -7.523, 16.411], [-6.845, -6.711, 16.246], [-8.226, -13.7, 15.707], [-6.001, -11.25, 16.27], [-9.553, -11.205, 16.207], [-9.673, -16.185, 16.355], [-6.532, -15.806, 16.279], [-11.045, -13.601, 15.7], [-7.904, -18.472, 15.746], [-11.556, -18.178, 15.667], [-8.48, -8.296, 18.311], [-5.771, -7.148, 18.514], [-3.13, -5.77, 18.276], [-10.092, -12.207, 18.494], [-7.487, -10.844, 18.39], [-4.685, -9.663, 18.222], [-11.466, -15.843, 18.447], [-8.804, -14.627, 18.39], [-6.305, -13.39, 18.058], [-10.24, -18.367, 18.251], [-7.692, -17.121, 18.349], [-6.622, -8.997, 20.375], [-3.977, -7.75, 20.375], [-7.797, -6.504, 20.375], [-8.091, -12.736, 20.375], [-5.446, -11.49, 20.375], [-9.266, -10.243, 20.375], [-9.56, -16.476, 20.375], [-6.916, -15.23, 20.375], [-10.735, -13.983, 20.375], [-8.385, -18.969, 20.375], [-12.204, -17.723, 20.375], [-8.532, -8.374, 22.37], [-5.887, -7.127, 22.37], [-3.243, -5.88, 22.37], [-10.001, -12.113, 22.37], [-7.356, -10.867, 22.37], [-4.712, -9.62, 22.37], [-11.47, -15.853, 22.37], [-8.825, -14.606, 22.37], [-6.181, -13.36, 22.37], [-10.294, -18.346, 22.37], [-7.65, -17.099, 22.37]]}, "structure_relaxed_by_DFT": {"cell_angstrom": [[-6.464, 0.0, 0.0], [-3.232, -13.712, 0.0], [0.0, 0.0, 27.87]], "elements": ["F", "F", "F", "F", "F", "F", "Na", "Na", "Na", "Na", "Na", "Na", "F", "F", "F", "F", "F", "F", "Na", "Na", "Na", "Na", "Na", "Na", "F", "F", "F", "F", "F", "F", "Na", "Na", "Na", "Na", "Na", "Na", "F", "F", "F", "F", "F", "F", "Na", "Na", "Na", "Na", "Na", "Na", "F", "F", "F", "F", "F", "F", "Na", "Na", "Na", "Na", "Na", "Na", "F", "F", "F", "F", "F", "F", "Na", "Na", "Na", "Na", "Na", "Na", "Al", "Al", "Al", "Al", "Al", "Al", "Al", "Al", "Al", "Al", "Al", "Al", "Al", "Al", "Al", "Al", "Al", "Al", "Al", "Al", "Al", "Al", "Al", "Al", "Al", "Al", "Al", "Al", "Al", "Al", "Al", "Al", "Al", "Al", "Al", "Al", "Al", "Al", "Al", "Al", "Al", "Al", "Al", "Al"], "positions_angstrom": [[-6.464, -6.859, 5.5], [-6.464, -2.288, 5.5], [-3.232, -6.859, 5.5], [-3.232, -2.288, 5.5], [-6.464, -11.43, 5.5], [-3.232, -11.43, 5.5], [-6.463, -9.144, 5.534], [-6.463, -4.574, 5.534], [-3.231, -9.144, 5.534], [-3.231, -4.574, 5.534], [-3.231, -0.003, 5.534], [-6.463, -0.003, 5.534], [-4.847, -9.143, 7.065], [-4.847, -4.573, 7.065], [-8.079, -9.143, 7.065], [-1.615, -4.573, 7.065], [-1.615, -0.002, 7.065], [-4.847, -0.002, 7.065], [-4.848, -6.858, 7.053], [-4.848, -2.288, 7.053], [-8.08, -6.858, 7.053], [-1.616, -2.288, 7.053], [-4.848, -11.429, 7.053], [-8.08, -11.429, 7.053], [-6.464, -6.856, 8.72], [-6.464, -2.285, 8.72], [-3.232, -6.856, 8.72], [-3.232, -2.285, 8.72], [-6.464, -11.427, 8.72], [-3.232, -11.427, 8.72], [-6.464, -9.141, 8.72], [-6.464, -4.571, 8.72], [-3.232, -9.141, 8.72], [-3.232, -4.571, 8.72], [-3.232, 0.0, 8.72], [0.0, 0.0, 8.72], [-4.848, -9.13, 10.267], [-4.875, -4.551, 10.388], [-8.081, -9.131, 10.32], [-1.634, -4.543, 10.387], [-1.609, -0.004, 10.385], [-4.838, -0.01, 10.377], [-4.873, -6.851, 10.318], [-4.852, -2.279, 10.32], [-1.637, -6.828, 10.294], [-1.618, -2.278, 10.322], [-4.84, -11.41, 10.304], [-8.071, -11.433, 10.282], [-6.557, -6.808, 11.944], [-6.462, -2.275, 11.993], [-3.27, -6.811, 11.925], [-3.245, -2.261, 11.99], [-6.465, -11.441, 11.906], [-3.179, -11.428, 11.911], [-6.481, -9.118, 11.877], [-6.498, -4.568, 12.048], [-3.206, -9.114, 11.893], [-3.28, -4.558, 11.999], [-6.442, -13.688, 12.025], [-3.212, -13.686, 11.993], [-4.847, -9.126, 13.217], [-4.859, -4.644, 13.726], [-8.001, -9.101, 13.613], [-1.739, -4.51, 13.693], [-4.762, -13.643, 13.679], [-8.085, -13.662, 13.68], [-4.958, -7.017, 13.514], [-4.856, -2.296, 13.568], [-1.754, -6.816, 13.515], [-1.621, -2.23, 13.546], [-4.811, -11.242, 13.452], [-8.035, -11.388, 13.469], [-7.866, -9.154, 15.53], [-3.916, -7.642, 16.335], [-6.833, -6.69, 16.176], [-8.204, -13.56, 15.656], [-6.054, -11.345, 16.174], [-9.647, -11.082, 16.139], [-9.66, -16.2, 16.274], [-6.574, -15.665, 16.25], [-11.052, -13.637, 15.633], [-7.947, -18.47, 15.702], [-11.63, -18.142, 15.674], [-8.46, -8.334, 18.21], [-5.742, -7.175, 18.419], [-3.124, -5.818, 18.166], [-10.03, -12.262, 18.369], [-7.478, -10.882, 18.281], [-4.702, -9.721, 18.181], [-11.414, -15.887, 18.337], [-8.758, -14.667, 18.285], [-6.219, -13.39, 18.127], [-10.205, -18.399, 18.156], [-7.636, -17.149, 18.26], [-6.585, -9.045, 20.254], [-3.941, -7.798, 20.254], [-7.761, -6.552, 20.254], [-8.054, -12.784, 20.254], [-5.41, -11.538, 20.254], [-9.23, -10.291, 20.254], [-9.524, -16.524, 20.254], [-6.879, -15.277, 20.254], [-10.699, -14.031, 20.254], [-8.348, -19.017, 20.254], [-12.168, -17.77, 20.254], [-8.495, -8.421, 22.249], [-5.851, -7.175, 22.249], [-3.207, -5.928, 22.249], [-9.964, -12.161, 22.249], [-7.32, -10.914, 22.249], [-4.676, -9.668, 22.249], [-11.433, -15.901, 22.249], [-8.789, -14.654, 22.249], [-6.145, -13.408, 22.249], [-10.258, -18.394, 22.249], [-7.614, -17.147, 22.249]]}, "notes_on_the_results": {"warnings": ["The first layer's atoms have moved sideways against one another by 0.7 Å in rms, so that layer has turned or rearranged under the rest of the film, and the results are for that structure. In PET-MAD this placing takes 0.56 J/m² to part, against a median of 0.53 for all 16.", "The ceramic's highest atom, from which the height is taken, is one F that stands 0.21 Å higher than the top of the bare face. It needn't have risen alone."]}, "run_times": ["search of a film's placings with PET-MAD (116 atoms): 103 s on 16 vCPUs (AMD EPYC).", "r²SCAN+rVV10 relaxation of a slab, 5 runs (44 to 116 atoms): 43 to 433 s each on 16 vCPUs (AMD EPYC, Intel Xeon).", "r²SCAN+rVV10 levels of a slab (116 atoms): 67 s on 16 vCPUs (Intel Xeon)."]}